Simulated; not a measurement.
{"formula": "Li2(BH4)(NH2)", "space_group": "R-3", "property": "refractive index and optical absorption", "method": {"name": "r²SCAN by independent particles, moved to HSE06's gap, without excitons, local fields, phonons or spin–orbit coupling", "program": "dft", "known_error": "In our tests on 54 crystals with direct gaps over 1.2 eV, it missed the refractive index measured below the gap by 3% on average, while Abbe numbers were about a quarter too high, and absorption near the edge was often only half the measured."}, "notes": ["The remaining notes are on the crystal's structure and ground state.", "The gap in r²SCAN is typically 20 to 30% too narrow, by our tests."], "structure": {"cell": {"a": 14.282, "c": 8.998}, "sites": [["Li", "18f", 0.0316, 0.1483, 0.0831], ["Li", "18f", 0.0455, 0.6045, 0.8872], ["B", "18f", 0.0094, 0.4198, 0.844], ["N", "18f", 0.0292, 0.1566, 0.8537], ["H", "18f", 0.0082, 0.7249, 0.8898], ["H", "18f", 0.0096, 0.5253, 0.2412], ["H", "18f", 0.0141, 0.7568, 0.4412], ["H", "18f", 0.0366, 0.1309, 0.7508], ["H", "18f", 0.0679, 0.4745, 0.946], ["H", "18f", 0.0892, 0.2357, 0.8526]], "relaxed_in": "r²SCAN", "starting_structure": "a calculated one from the Materials Project"}, "values": {"refractive_index_at_long_wavelengths": 1.53, "electronic_permittivity": 2.34, "refractive_index_at_589_nm": 1.55, "refractive_index_at_589_nm_by_polarisation": {"across c": 1.55, "along c": 1.54}, "birefringence_at_long_wavelengths": 0.004, "birefringence_at_589_nm": 0.004, "abbe_number": 49, "onset_of_direct_absorption_at_1_per_μm_eV": 5.71, "onset_above_band_gap_eV": 0.06, "onset_of_direct_absorption_at_10_per_μm_eV": 6.91, "direct_absorption_at_589_nm_per_μm": 0, "efficiency_of_an_ideal_solar_cell_0.5_μm_thick_by_direct_absorption_percent": 0.0}, "ground_state": {"method": "r²SCAN", "program": "dft", "energy_above_hull_meV_per_atom": 17, "magnetic_order": "none"}, "notes_on_the_results": {"notes": ["Every transition is moved up by 0.85 eV, which makes the least direct gap 5.67 eV, as in HSE06. That is also its band gap, to within 0.02 eV.", "The transition across r²SCAN's least direct gap, at Γ, is weak: its Kane energy 2|p|²/m is 0.87 eV, as a mean over polarisations (1.3 across c and 0.00 along c). That is summed over the 2 transitions within about 0.03 eV of the lowest. The first transition at that point whose mean Kane energy is 1 eV or more lies 1.54 eV higher.", "Some polarisation reaches 1 per μm at 5.69 eV, and at 6.12 eV all of them do, a spread of 0.43 eV. By axis, it is first reached at 5.69 eV across c and 6.12 eV along c.", "Up to 13 eV, the mean ε₂, smoothed, has peaks of 0.20 at 6.1 eV, 0.61 at 7.1 eV, 3.7 at 9.7 eV and 3.5 at 10.9 eV.", "The onsets share the error of HSE06's gap. In our tests on crystals other than halides to which it gave 4 to 6 eV, HSE06 missed 14 measured band gaps by 0.4 eV on average, nearly always too narrow, and 28 edges of absorption by as much, either way."]}, "run_times": {"this_property": ["HSE06 single point with band energies (60 atoms, 3×3×3 k-mesh, bands at 4 k-points): 38 s on 16 vCPUs (AMD EPYC).", "r²SCAN single point with independent-particle optics, 2 runs (60 atoms, 32 k-points): 11 s (1 k-point for the optics, 94 empty bands) and 8.6 min (135 empty bands) on 16 vCPUs (AMD EPYC).", "Together these used 2.5 vCPU-hours."]}}